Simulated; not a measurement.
{"formula": "BaSrPdAl", "space_group": "R3m", "property": "magnetic moments under pressure", "method": {"name": "r²SCAN+rVV10, from cells of slightly less and more volume with the shape and atoms relaxed, at 0 K", "program": "dft", "known_error": "In our tests of r²SCAN on three strongly magnetic metals, the net moment's fall with pressure was within 12% of the measured one in two of them, but three times too small in YFe₂, and in 29 crystals whose d ln m/d ln V was 1 or more, another meta-GGA found no magnetic order in half, and typically differed by a factor of two in the rest."}, "notes": ["Its molecules, chains or layers are only weakly bound to one another, so the modulus, and any slope per GPa, is rough."], "caution": "The crystal's structure or ground state is in some doubt; see the notes after the results.", "values": {"log_moment_slope_with_log_volume": -4.31, "hydrostatic_bulk_modulus_GPa": 18.0}, "structure": {"cell": {"a": 4.41, "c": 25.624}, "sites": [["Ba", "3a", 0, 0, 0], ["Sr", "3a", 0, 0, 0.1744], ["Pd", "3a", 0, 0, 0.7581], ["Al", "3a", 0, 0, 0.4239]], "relaxed_in": "r²SCAN+rVV10", "starting_structure": "a calculated one from the Alexandria database"}, "ground_state": {"method": "r²SCAN+rVV10", "program": "dft", "energy_above_hull_meV_per_atom": 52, "magnetic_order": "ferromagnetic", "kind_of_order_is_decided_in_this_method": false}, "notes_on_the_results": {"notes": ["With 2% less and more volume (steps of 0.02 in ln V), and the shape and atoms relaxed, in the same magnetic order, the pressure changes by +0.37 and −0.35 GPa, which is a bulk modulus of 18.0 GPa. Each 1% of volume changes a by 0.25% and c by 0.49%.", "The integral of the spin density's size, which is 0.21 μB per atom, changes by +9.16% when squeezed and by −8.08% when stretched, so d ln m/d ln V is −4.31. The net moment changes by +0.061 and −0.052 μB per formula unit.", "The remaining notes are on the crystal's structure and ground state.", "The magnetic order is undecided, since no order with opposed spins was tried. DFT often gives a metal weak moments that the real one lacks, so this one's may not be real."]}, "run_times": {"this_property": ["r²SCAN+rVV10 relaxation in a fixed cell, 5 runs (4 atoms, 1,728 k-points, spin-polarised): from 40 s (1 step) to 2.0 min (4 steps) on 16 vCPUs (Intel Xeon), summing to 6.3 min."]}}